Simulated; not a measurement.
{"formula": "YAsO", "space_group": "Imm2", "property": "relaxed structure and formation energy", "method": {"name": "r²SCAN", "program": "dft", "known_error": "On oxides and halides in our tests, it missed measured formation enthalpies by 0.07 eV per atom and volumes by 1% on average. Its competing phases and elements may have used any of our builds. Put on one zero, their energies agreed within 0.13 meV per atom in nine of ten, but about one magnetic run in fifty ended in another state."}, "notes": ["A learned potential took the relaxation's first steps, and DFT finished it. No distortion of lower symmetry was looked for, except any that an order of spins or orbitals brings, so the crystal may be unstable against one.", "The hull is built from a list of measured and predicted phases of these elements, in the same method. Most of those were relaxed by a learned potential and then loosely by DFT, which in a few left the potential's cell as it was.", "In our tests the cohesive energies of 22 transition metals missed by 0.4 eV per atom on average, and a compound carries its elements' errors in proportion.", "The states at the Fermi level are averaged over about 0.1 eV.", "A label such as As1 counts that element's sites, in the structure's order.", "The formation energy is relative to hcp Y (ferromagnetic in r²SCAN, unlike the real metal; the moments lower that metal by about 40 meV per Y atom), black As (not its usual form) and O₂ molecules.", "Our list of phases has no other structure of this formula, so none was compared."], "structure": {"cell": {"a": 3.938, "b": 14.19, "c": 3.96}, "sites": [["Y", "4d", 0, 0.174, 0], ["As", "2a", 0, 0, 0.4982], ["As", "2b", 0, 0.5, 0.4138], ["O", "4d", 0, 0.2494, 0.5005]], "relaxed_in": "r²SCAN", "before_relaxation": {"source": "a guess, made by putting other elements into another crystal's structure, and relaxing or resizing it with learned potentials", "space_group": "Imm2", "cell": {"a": 3.918, "b": 14.122, "c": 3.973}, "sites": [["Y", "4d", 0, 0.1735, 0], ["As", "2a", 0, 0, 0.477], ["As", "2b", 0, 0.5, 0.3865], ["O", "4d", 0, 0.2489, 0.501]]}}, "values": {"formation_energy_eV_per_atom": -2.547, "energy_above_hull_meV_per_atom": 8, "cohesive_energy_eV_per_atom": 5.82, "band_gap_eV": 0.0, "states_at_fermi_level_per_eV_per_atom": 0.12, "unenhanced_sommerfeld_coefficient_mJ_per_K2_per_mol_of_atoms": 0.29, "density_g_per_cm3": 5.4, "volume_Å3_per_atom": 18.44, "magnetic_order": "none", "dimensions_of_bonding": 3, "is_polar": true, "nearest_neighbours_Å": {"Y–O": 2.25, "As–As": 2.57}, "neighbours": {"Y": "4 O at 2.25 Å and 4 As (1 at 3.16, 1 at 3.17 and 2 at 3.18 Å) [distorted YO₄As₄ cube]", "As1": "4 As (2 at 2.57 and 2 at 3.04 Å, the nearest two 100° apart) and 4 Y (2 at 3.16 and 2 at 3.17 Å)", "As2": "4 As (2 at 2.57 and 2 at 3.04 Å, the nearest two 100° apart) and 4 Y at 3.18 Å", "O": "4 Y at 2.25 Å"}, "shortest_distances_of_other_pairs_Å": {"Y–Y": 3.53}, "lowest_mixture_of_other_formulas": [{"formula": "Y2O3", "space_group": "Ia-3", "share_of_atoms": 0.556, "formation_energy_eV_per_atom": -3.871, "structure_is_from": "the Materials Project"}, {"formula": "YAs", "space_group": "Fm-3m", "share_of_atoms": 0.222, "formation_energy_eV_per_atom": -1.816, "structure_is_from": "the Materials Project"}, {"formula": "As", "share_of_atoms": 0.222}], "energy_above_that_mixture_meV_per_atom": 8}, "notes_on_the_results": {"notes": ["Through its 4 As and 4 O, Y shares a face with 1 Y, edges with 8 Y, and corners with 4 Y.", "The relaxed crystal is itself among the listed phases, one built by analogy with a form of CeAsO.", "No lower state came from starting with parallel spins.", "Its electrons could fill whole bands, but these overlap the next by at least 1.22 eV."]}, "run_times": {"relaxation_and_ground_state": ["The learned potential PET-MAD, first guess at the structure, which DFT may not use (6 atoms): 11 s on 4 vCPUs (Intel Xeon).", "r²SCAN single point, 5 runs (6 atoms): from 13 s (320 k-points, light settings) to 30 s (800 k-points) on 4 vCPUs (AMD EPYC), summing to 96 s.", "r²SCAN relaxation (6 atoms, 336 k-points, 7 steps): 32 s on 4 vCPUs (AMD EPYC).", "r²SCAN relaxation (6 atoms, 800 k-points, 5 steps): 15 s on 16 vCPUs (AMD EPYC).", "r²SCAN single point with band energies (6 atoms, 392 k-points, bands at 327 k-points): 12 s on 16 vCPUs (AMD EPYC).", "Together these used 16 vCPU-minutes."]}}